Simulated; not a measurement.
{"formula": "K3CeY2S6", "space_group": "C2/m", "property": "relaxed structure and formation energy", "method": {"name": "r²SCAN+rVV10", "program": "dft", "known_error": "On compounds with a large volume per atom in our tests, it missed measured formation enthalpies by 0.06 eV per atom and volumes by 1.7% on average. Its competing phases and elements may have used any of our builds. Put on one zero, their energies agreed within 0.13 meV per atom in nine of ten, but about one magnetic run in fifty ended in another state."}, "notes": ["A learned potential took the relaxation's first steps, and DFT finished it. No distortion of lower symmetry was looked for, except any that an order of spins or orbitals brings, so the crystal may be unstable against one.", "The hull is built from a list of measured and predicted phases of these elements, in the same method. Most of those were relaxed by a learned potential and then loosely by DFT, which in a few left the potential's cell as it was.", "In our tests the cohesive energies of 22 transition metals missed by 0.4 eV per atom on average, and a compound carries its elements' errors in proportion.", "A label such as K1 counts that element's sites, in the structure's order.", "The formation energy is relative to bcc K, fcc Ce, hcp Y (ferromagnetic in r²SCAN+rVV10, unlike the real metal; the moments lower that metal by about 40 meV per Y atom) and orthorhombic S₈.", "Our list of phases has no other structure of this formula, so none was compared.", "r²SCAN leaves the 4f electron of trivalent Ce at the Fermi level, which can make an insulator a metal. A partly filled 4f shell has several states in r²SCAN, and a calculation can end in one that is up to 0.1 eV per atom above the lowest.", "Beside the open 4f shell of trivalent Ce, Eu or Yb, the gap in r²SCAN+rVV10 usually opens at the 4f levels, and was 4 to 8 times too narrow in our tests on five oxides.", "r²SCAN+rVV10 can choose the wrong magnetic order, or give one to a crystal that really has none.", "The moment on Ce is the spin alone, without the orbital moment, which opposes the spin and is usually larger."], "caution": "Some of these results are doubtful; see the notes after them.", "values": {"formation_energy_eV_per_atom": -2.181, "energy_above_hull_meV_per_atom": 4, "cohesive_energy_eV_per_atom": 5.04, "band_gap_eV": 0.76, "gap_is_direct": true, "least_direct_gap_eV": 0.76, "density_g_per_cm3": 3.3, "volume_Å3_per_atom": 26.31, "magnetic_order": "ferromagnetic", "kind_of_order_is_decided_in_this_method": false, "net_moment_μB_per_formula_unit": 1.0, "dimensions_of_bonding": 3, "is_polar": false, "nearest_neighbours_Å": {"Y–S": 2.77, "Ce–S": 2.85, "K–S": 3.14}, "neighbours": {"K1": "6 S (2 at 3.14 and 4 at 3.21 Å) [KS₆ octahedron, angles 79 to 101°]", "K2": "6 S (2 at 3.15, 2 at 3.20 and 2 at 3.21 Å) [KS₆ octahedron, angles 79 to 101°]", "Ce": "6 S at 2.85 Å [CeS₆ octahedron, angles 85 to 95°]", "Y": "6 S at 2.77 Å [YS₆ octahedron, angles 85 to 94°]", "S1": "2 Y at 2.77 Å, 1 Ce at 2.85 Å and 3 K (1 at 3.14 and 2 at 3.20 Å)", "S2": "2 Y at 2.77 Å, 1 Ce at 2.85 Å and 3 K (1 at 3.15 and 2 at 3.21 Å)"}, "lowest_mixture_of_other_formulas": [{"formula": "KYS2", "space_group": "R-3m", "share_of_atoms": 0.667, "formation_energy_eV_per_atom": -2.206, "structure_is_from": "the Materials Project"}, {"formula": "KCeS2", "space_group": "R-3m", "share_of_atoms": 0.333, "formation_energy_eV_per_atom": -2.144, "structure_is_from": "the Materials Project"}], "energy_above_that_mixture_meV_per_atom": 4}, "structure": {"cell": {"a": 7.086, "b": 12.272, "c": 7.638, "beta": 108.04}, "sites": [["K", "2a", 0, 0, 0], ["K", "4g", 0, 0.3351, 0], ["Ce", "2d", 0, 0.5, 0.5], ["Y", "4h", 0, 0.1669, 0.5], ["S", "4i", 0.2258, 0, 0.706], ["S", "8j", 0.2403, 0.3286, 0.7064]], "relaxed_in": "r²SCAN+rVV10", "before_relaxation": {"source": "a calculated one from the Alexandria database", "space_group": "C2/m", "cell": {"a": 7.125, "b": 12.341, "c": 7.742, "beta": 107.87}, "sites": [["K", "2a", 0, 0, 0], ["K", "4g", 0, 0.3339, 0], ["Ce", "2d", 0, 0.5, 0.5], ["Y", "4h", 0, 0.1667, 0.5], ["S", "4i", 0.2267, 0, 0.7033], ["S", "8j", 0.2383, 0.3295, 0.7032]]}}, "notes_on_the_results": {"notes": ["Through its 6 S, Ce shares edges with 6 Y. Through its 6 S, Y shares edges with 3 Ce and 3 Y. That count leaves out K.", "The magnetic order is undecided, since the lowest states are too close to rank with confidence. The spins lie 7.1 Å or more apart and hardly couple, so they would be paramagnetic at all but the lowest temperatures.", "The band gap is direct, at the zone-boundary point k = (0, 1, 0). Both edges of the gap belong to the majority spin. The valence bands are as high at Γ, to within 0.01 eV. Here k is in the reciprocal axes of the conventional cell."]}, "run_times": {"relaxation_and_ground_state": ["The learned potential PET-MAD, first guess at the structure, which DFT may not use (12 atoms): 12 s on 4 vCPUs (AMD EPYC).", "r²SCAN+rVV10 single point, 2 runs (12 atoms): 16 s (63 k-points, light settings) and 29 s (30 k-points, spin-polarised) on 4 vCPUs (Intel Xeon).", "r²SCAN+rVV10 single point, 11 runs (spin-polarised): from 8 s (12 atoms, 63 k-points, light settings) to 51 s (24 atoms, 32 k-points, light settings) on 16 vCPUs (Intel Xeon), summing to 5.2 min.", "r²SCAN+rVV10 relaxation (12 atoms, 4×4×4 k-mesh, spin-polarised, 4 steps): 13 s on 16 vCPUs (Intel Xeon).", "r²SCAN+rVV10 single point with band energies, 3 runs (12 atoms, 162 k-points, spin-polarised): from 32 s (bands at 151 k-points) to 42 s (bands at 34 k-points) on 16 vCPUs (Intel Xeon), summing to 1.9 min.", "Together these used 2.0 vCPU-hours."]}}